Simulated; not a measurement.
{"formula": "LiCoO2", "space_group": "R-3m", "property": "the elastic constants, and the bulk, shear and Young's moduli", "method": {"name": "small strains, starting from the crystal as relaxed in rVV10", "program": "VASP 6.6.1", "run_in": "rVV10", "as_run": ["VASP strained the relaxed crystal, in rVV10."], "by_quantity": ["bulk modulus: rVV10, Hill's mean"], "in_general": "The cell is strained slightly along each independent direction, its atoms are relaxed, and the elastic constants are read from the stresses, in the ground state's own method and magnetic order. The moduli are Hill's means for a dense polycrystal at 0 K. They say how a perfect crystal gives at first, and nothing of when it yields or breaks. Our DFT code, VASP or ABINIT gives the forces and stresses, and our own scripts fit the constants to them. Outside our DFT code they also relax the atoms, and they correct VASP's stress for its cutoff."}, "notes": ["VASP strained the relaxed crystal, in rVV10."], "structure": {"cell": {"a": 2.867, "c": 13.999}, "sites": [["Li", "3a", 0, 0, 0], ["Co", "3b", 0, 0, 0.5], ["O", "6c", 0, 0, 0.2401]], "relaxed_in": "rVV10", "starting_structure": "a measured one from the Crystallography Open Database"}, "values": {"bulk_modulus_in_GPa": 147, "shear_modulus_in_GPa": 84, "Young's_modulus_in_GPa": 212}, "notes_on_the_results": {"notes": ["Elastic constants in GPa (atoms relaxed under strains of about 1%, x along a and y in the plane of a and b): C₁₁ = 342, C₁₂ = 99.0, C₁₃ = 65.9, C₃₃ = 218, C₄₄ = 53.7, C₁₄ = −7.0.", "A polycrystal, by Hill's mean: bulk modulus 147 GPa, shear modulus 84.0 GPa, Young's modulus 212 GPa, Poisson's ratio 0.26."]}, "run_times": {"this_calculation": ["The learned potential PET-OMat, finite-difference Hessian to precondition DFT's relaxation, 4 runs (4 atoms): 8 to 9 s each on 4 vCPUs (AMD EPYC), summing to 34 s.", "VASP, rVV10 relaxation in a fixed cell for the elastic constants, 4 runs (4 atoms, 500 k-points): from 50 s (2 steps) to 1.8 min (3 steps) on 16 vCPUs, summing to 4.9 min.", "Together these used 81 vCPU-minutes."]}}